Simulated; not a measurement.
{"formula": "Pb3(SeO3)2I2", "space_group": "C2/c", "property": "refractive index and optical absorption", "method": {"name": "r²SCAN with spin–orbit coupling, by independent particles, with the shift that would give HSE06's gap without the coupling, and without excitons, local fields or phonons", "program": "dft", "known_error": "In our tests it missed 15 measured gaps of compounds of Tl, Pb or Bi by 0.4 eV on average, mostly too low, and eight refractive indices were 4% too high."}, "notes": ["Each transition is smeared by 0.1 eV, which limits how well an onset is placed.", "Local fields, which are strong in a molecule or a molecular ion, would lower the index most along its bonds, and can halve the birefringence.", "In our tests on five halides of Tl or Pb, HSE06's gap with the coupling was 0.4 to 1.0 eV narrower than the measured one.", "The remaining notes are on the crystal's structure and ground state.", "The gap in r²SCAN is typically 20 to 30% too narrow, by our tests.", "With spin–orbit coupling a gap in r²SCAN is usually too narrow, so it needn't be nearer the real one than the gap without."], "caution": "The crystal's structure or ground state is in some doubt; see the notes after the results.", "structure": {"cell": {"a": 13.522, "b": 5.794, "c": 14.618, "beta": 93.76}, "sites": [["Pb", "4e", 0, 0.0772, 0.25], ["Pb", "8f", 0.2056, 0.4758, 0.8455], ["Se", "8f", 0.1018, 0.491, 0.6313], ["I", "8f", 0.1403, 0.0109, 0.946], ["O", "8f", 0.0171, 0.4515, 0.3501], ["O", "8f", 0.1368, 0.2683, 0.7043], ["O", "8f", 0.1555, 0.2853, 0.1978]], "relaxed_in": "r²SCAN", "starting_structure": "a calculated one from the Materials Project"}, "values": {"refractive_index_at_long_wavelengths": 2.28, "electronic_permittivity": 5.2, "refractive_index_at_589_nm": 2.42, "refractive_index_at_589_nm_by_polarisation": {"at 36° from a": 2.24, "along b": 2.45, "at 40° from c": 2.56}, "birefringence_at_long_wavelengths": 0.235, "birefringence_at_589_nm": 0.32, "abbe_number": 11, "onset_of_direct_absorption_at_1_per_μm_eV": 3.24, "onset_above_band_gap_eV": 0.08, "onset_of_direct_absorption_at_10_per_μm_eV": 3.49, "direct_absorption_at_589_nm_per_μm": 0, "efficiency_of_an_ideal_solar_cell_0.5_μm_thick_by_direct_absorption_percent": 2.5}, "ground_state": {"method": "r²SCAN", "program": "dft", "energy_above_hull_meV_per_atom": 0, "magnetic_order": "none"}, "notes_on_the_results": {"notes": ["Every transition is moved up by 0.49 eV, which without the coupling would make the least direct gap 3.67 eV, as in HSE06. The coupling narrows r²SCAN's least direct gap by 0.46 eV, to 2.72 eV, which the shift makes 3.21 eV. It narrows r²SCAN's band gap by 0.51 eV, and the same change turns the 3.67 eV in HSE06 into 3.16 eV.", "Some polarisation reaches 1 per μm at 3.21 eV, and at 3.37 eV all of them do, a spread of 0.16 eV. The first polarisation lies at 40° from c and the last at 39° from a, 87° apart.", "Up to 10 eV, the mean ε₂, smoothed by 0.1 eV, has peaks of 5.7 at 4.2 eV, 5.8 at 6.5 eV and 3.6 at 9.1 eV.", "Sunlight (AM1.5G) offers 1.2 mA/cm² above the band gap of 3.16 eV, of which a film 500 nm thick on a mirror, with no reflection at its front, absorbs 1.0 by direct transitions. With only the radiative loss of a perfect absorber with that gap, a film's efficiency would be 2.5%.", "Without the coupling, by the same functional and shift, absorption would reach 1 per μm at 3.78 eV, which is 0.11 eV above its band gap of 3.67 eV; the spread between polarisations would be 0.13 eV; the index at 589 nm would be 2.33; the Abbe number would be 15.6; a film's efficiency would be 0.4%.", "The remaining notes are on the crystal's structure and ground state.", "The ground state's band edges weren't searched for again with spin–orbit coupling, so its gap with that may be too wide."]}, "run_times": {"this_property": ["r²SCAN single point (26 atoms, 16 k-points): 28 s on 4 vCPUs (Intel Xeon).", "r²SCAN single point (26 atoms, 80 k-points): 16 s on 16 vCPUs (AMD EPYC).", "HSE06 single point with band energies (26 atoms, 12 k-points, bands at 6 k-points): 44 s on 16 vCPUs (AMD EPYC).", "r²SCAN+SOC single point with band energies (26 atoms, 16 k-points, with a search for the band edges over many further k-points): 36 s on 16 vCPUs (AMD EPYC).", "r²SCAN+SOC single point with independent-particle optics (26 atoms, 30 k-points, 240-point k-mesh for the optics, 502 bands): 8.6 min on 16 vCPUs (AMD EPYC).", "r²SCAN single point with independent-particle optics (26 atoms, 30 k-points, 240-point k-mesh for the optics, 251 bands): 75 s on 16 vCPUs (AMD EPYC).", "r²SCAN single point with independent-particle optics (26 atoms, 30 k-points, 251 bands, k·p interpolation between the k-points): 2.6 min on 4 vCPUs (AMD EPYC).", "Together these used 3.2 vCPU-hours."]}}